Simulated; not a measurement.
{"formula": "MgCr2F12", "space_group": "P-1", "property": "dielectric response", "method": {"name": "r²SCAN+U+rVV10 (U = 1 eV on Cr) finite displacements for the vibrations and the Born charges, by forces and Berry phases, and HSE06 perturbation theory for the electronic permittivity, at 0 K, in its magnetic order", "program": "dft", "known_error": "In our tests of this method on magnetic insulators in which HSE06 gave a value, most of them with a U, the electronic permittivity was typically 5% from the measured one (12 crystals, whose mean errors reached 10%), and the static one typically 7% (15, many measured at room temperature, whose mean errors reached 21%), but no tested crystal was made of layers or chains."}, "notes": ["Perturbation theory here doesn't take r²SCAN with spin, so the electronic permittivity is HSE06's, on the same structure.", "The indices and the reflectance, at normal incidence, hold well below the gap and above the vibrations, and the polarisability is by Clausius and Mossotti's relation. A single permittivity is a mean over directions, and the single index and the reflectance follow from the mean electronic permittivity. The principal indices are listed lowest first, and the birefringence is their spread.", "Tensors have x along a and y in the plane of a and b, and a Born tensor is that of the atom at its site's listed position, with a row for each direction of the field. An element's sites are numbered in the structure's order.", "The listed frequencies are harmonic, at Γ and transverse, with each degenerate set given once. Stability away from Γ wasn't calculated.", "The remaining notes are on the crystal's structure and ground state.", "In our tests on five chlorides and bromides, the gap in r²SCAN with a U was up to 1.5 eV too narrow. We have tested no fluoride, whose gap may be several eV too narrow.", "r²SCAN+U+rVV10 can choose the wrong magnetic order, or give one to a crystal that really has none."], "caution": "Some of these results are doubtful; see the notes after them.", "structure": {"cell": {"a": 4.826, "b": 5.137, "c": 8.363, "alpha": 74.29, "beta": 89.72, "gamma": 63.17}, "sites": [["Mg", "1a", 0, 0, 0], ["Cr", "2i", 0.2661, 0.5094, 0.7357], ["F", "2i", 0.0092, 0.7369, 0.8632], ["F", "2i", 0.0072, 0.2719, 0.4403], ["F", "2i", 0.072, 0.2725, 0.8034], ["F", "2i", 0.4337, 0.7437, 0.7068], ["F", "2i", 0.4533, 0.7403, 0.0701], ["F", "2i", 0.5025, 0.2625, 0.6337]], "relaxed_in": "r²SCAN+U+rVV10 (U = 1 eV on Cr)", "starting_structure": "a calculated one from the Materials Project"}, "values": {"static_permittivity": 5.32, "electronic_permittivity": 2.6, "ionic_permittivity": 2.72, "refractive_index": 1.61, "principal_refractive_indices": [1.601, 1.611, 1.623], "birefringence": 0.022, "reflectance_below_the_gap": 0.055, "electronic_polarisability_Å3_per_formula_unit": 14.6, "static_permittivity_tensor": [[5.47, 0.39, -0.05], [0.39, 5.62, 0.08], [-0.05, 0.08, 4.85]], "electronic_permittivity_tensor": [[2.59, 0.02, 0.03], [0.02, 2.61, 0.01], [0.03, 0.01, 2.6]], "born_charges_e": [{"site": "Mg", "mean": 2.58, "tensor": [[2.42, -0.1, -0.5], [0.09, 2.72, -0.07], [0.47, -0.1, 2.61]]}, {"site": "Cr", "mean": 4.47, "tensor": [[4.57, 0.05, 0.24], [0.07, 4.47, 0.14], [-0.05, 0.05, 4.38]]}, {"site": "F1", "mean": -1.13, "tensor": [[-0.74, 0.33, 0.27], [0.26, -1.54, -0.7], [0.22, -0.72, -1.11]]}, {"site": "F2", "mean": -0.83, "tensor": [[-0.74, 0.18, -0.5], [0.17, -0.54, 0.29], [-0.5, 0.31, -1.22]]}, {"site": "F3", "mean": -1.14, "tensor": [[-1.61, -0.62, 0.48], [-0.61, -0.96, 0.34], [0.39, 0.28, -0.84]]}, {"site": "F4", "mean": -0.76, "tensor": [[-1.14, -0.57, 0.08], [-0.58, -0.8, 0.06], [0.15, 0.09, -0.36]]}, {"site": "F5", "mean": -1.13, "tensor": [[-1.02, 0.33, -0.56], [0.29, -0.84, 0.39], [-0.71, 0.5, -1.51]]}, {"site": "F6", "mean": -0.78, "tensor": [[-0.54, 0.35, 0.24], [0.35, -1.15, -0.49], [0.26, -0.46, -0.64]]}], "infrared_active_frequencies_cm-1": [95, 106, 111, 176, 185, 208, 258, 284, 304, 310, 331, 340, 384, 404, 414, 480, 521, 603, 709, 717, 734], "permittivity_that_each_adds": [0.01, 0.04, 0.0, 0.08, 0.2, 0.14, 0.29, 0.35, 0.18, 0.08, 0.03, 0.05, 0.09, 0.05, 0.07, 0.13, 0.2, 0.28, 0.17, 0.19, 0.07], "other_optical_frequencies_cm-1": [85, 93, 103, 126, 130, 170, 204, 209, 232, 316, 326, 336, 340, 356, 376, 443, 494, 652, 703, 720, 778], "highest_polar_longitudinal_frequency_cm-1": 811}, "ground_state": {"method": "r²SCAN+U+rVV10", "program": "dft", "energy_above_hull_meV_per_atom": 0, "magnetic_order": "ferromagnetic", "kind_of_order_is_decided_in_this_method": false}, "notes_on_the_results": {"notes": ["Light that passes straight through the layers has indices of 1.605 and 1.619, which differ by 0.013.", "For a field straight across the layers the static permittivity is 4.85. Of the 2.72 that the ions add to the mean permittivity, 0.35 comes from the vibration at 284 cm⁻¹ (kinetic energy 69% F and 21% Mg), 0.29 from that at 258 cm⁻¹ (61% F and 31% Mg) and 0.28 from that at 603 cm⁻¹ (80% F and 18% Cr). The lowest vibration that adds 0.1 or more is at 185 cm⁻¹ (90% F), and adds 0.20. The polar vibrations' mean frequency, weighted by what each adds and taken over inverse squares, is 308 cm⁻¹. That leaves out those under 176 cm⁻¹, which together add only 0.06.", "The lowest optical vibration's kinetic energy is 78% F and 22% Cr, and the highest one's 65% F and 35% Cr.", "Where the gap without exact exchange is narrow or closed, as it is here, HSE06's electronic permittivity can be far off.", "The structure's symmetry forbids piezoelectricity.", "For comparison, the crystal was relaxed again and calculated wholly in PBEsol, with a U of 2.8 eV on Cr, without dispersion forces. Its volume there is 17.8% larger. Its gap on the k-mesh is then 0.76 eV. That gives a mean electronic permittivity of 2.67 and a static one of 5.09, with the lowest vibration at 51 cm⁻¹. That relaxation, and any run in PBEsol with phonons or Berry phases, count in this record's times, but not in its values.", "The remaining notes are on the crystal's structure and ground state.", "The magnetic order is undecided, since the lowest states are too close to rank with confidence.", "The gap depends on the order: in r²SCAN+U+rVV10 and on the same k-points, another state, with opposed spins and no net moment, has a gap that is 0.06 eV wider."]}, "run_times": {"this_property": ["r²SCAN+U+rVV10 finite-difference Γ-point phonons with their ground state (15 atoms, 144 k-points, spin-polarised): 13 min on 16 vCPUs (AMD EPYC).", "r²SCAN+U+rVV10 single point with Berry-phase polarisation, 46 runs (15 atoms, 320 k-points, spin-polarised): 23 to 68 s each on 16 vCPUs, summing to 39 min.", "HSE06 single point (15 atoms, 60 k-points, spin-polarised): 9.0 min on 16 vCPUs (AMD EPYC).", "HSE06 DFPT permittivity and Born charges with their ground state (15 atoms, 60 k-points, further k-points of its own for the field's response, spin-polarised): 7.5 min on 32 vCPUs (AMD EPYC).", "PBEsol+U single point, 4 runs (15 atoms, spin-polarised): from 4 s (24 k-points, light settings) to 15 s (60 k-points) on 4 vCPUs (AMD EPYC), summing to 32 s.", "PBEsol+U single point (15 atoms, 192 k-points, spin-polarised): 21 s on 16 vCPUs (AMD EPYC).", "PBEsol+U search for the lowest filling of the orbitals, 2 runs (15 atoms, 18 k-points, spin-polarised, light settings): 9 s to 1.9 min each on 4 vCPUs (AMD EPYC).", "PBEsol+U relaxation, 3 runs (15 atoms, spin-polarised): from 14 s (108 k-points, 2 steps) to 42 s (108 k-points, 12 steps) on 16 vCPUs (AMD EPYC), summing to 81 s.", "PBEsol+U single point with band energies, 2 runs (15 atoms, 196 k-points, spin-polarised): 20 s (bands at 44 k-points) and 27 s (bands at 326 k-points) on 16 vCPUs (AMD EPYC).", "PBEsol+U DFPT Γ-point phonons, permittivity and Born charges with their ground state (15 atoms, 108 k-points, further k-points of its own for the field's response, spin-polarised): 6.3 min on 16 vCPUs (AMD EPYC).", "Together these used 23 vCPU-hours."]}}